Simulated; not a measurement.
{"formula": "CdS", "space_group": "P6_3mc", "property": "a dopant's or impurity's charge states, levels and formation energy", "of": {"defect": "Ga on Cd's site"}, "series": ["Guests on Cd's site in CdS (P6_3mc)", "Ga on Cd's site in different crystals"], "results": {"r²SCAN+rVV10": {"method": {"name": "r²SCAN+rVV10 supercell at one k-point, searched from several starting structures in PBEsol, corrected for its size, and set against HSE06's band edges, with the energies of the states that are stable or nearly so from a larger supercell of 96 atoms", "program": "VASP 6.6.1 for the supercells and the alignment of the band edges, and our DFT code for the host's permittivities, gap in HSE06 and competing phases, with our own scripts for the search, the relaxations and the size correction", "known_error": "As it's run here, 16 levels of single donors were 0.12 eV from measured ones on average, or 39% of their mean depth. It gave no value for 4 more, which may be the harder ones. The tests of the method as it's run here weren't blind: the calculation, and our rules for which values count, were refined after results on those cases had been seen, though nothing was fitted to them. With earlier builds and no larger supercell, a blind test missed our pass mark on 20 donors, whose depths were 0.15 eV from measured ones on average (75% of the mean depth). Formation energies were checked only for 8 interstitial 3d metals in Si, and were 0.43 eV (16%) from measured ones on average, and mostly too low.", "formation_energies": "They are VASP's, all raised by 0.04 eV, which is our DFT code's difference from it on single points at a charge of +1, each with its own elements. That is because VASP's PAW files here are lighter."}, "values": {"host_band_gap_in_HSE06_eV": 2.23, "stable_charges": [1, 0], "transition_levels": [{"charges": "+1/0", "rests_on": "a hydrogen-like model with r²SCAN's band mass", "above_valence_band_eV": 2.2, "below_conduction_band_eV": 0.03, "kind": "shallow donor"}], "formation_energy_with_fermi_level_at_valence_band_top_eV": {"+1": -1.57, "0": 0.62}, "formation_energy_with_fermi_level_in_mid_gap_eV": -0.46, "growth_for_these_energies": {"favours_the_defect": "most", "chemical_potentials_from_elements_at_0_K_eV": {"Ga": 0.0, "Cd": -0.02}, "in_equilibrium_with": ["solid GaS from the Materials Project"]}}, "bader_charges": {"method": "Bader's partition of r²SCAN+rVV10's density in our DFT code, on VASP's structures and spins, in units of e. They are usually much smaller than formal charges.", "by_the_cell's_charge": {"+1": {"guest": 1.36, "atom_that_it_replaces": 0.94, "nearest_neighbours": [{"element": "S", "count": 4, "mean_charge": -0.94, "in_the_perfect_crystal": -0.94}]}}}, "second_code": {"method": "Our DFT code repeated the stable states in r²SCAN+rVV10 as single points on VASP's structures and spins, with its own PAW files and its own energies of the elements. It then searched each for a lower electronic state, with the spin free and the atoms held. The structures, the band edges, any change in a larger supercell and any hydrogen-like estimate are taken from the first calculation, so those aren't checked.", "formation_energy_from_the_elements_in_mid_gap": {"VASP_eV": -0.47, "dft_eV": -0.44, "difference_as_percent": 8.0}, "search_by_charge": {"+1": "It found no state more than 0.05 eV lower."}}}, "HSE06": {"method": {"name": "HSE06 supercell at one k-point, with the atoms relaxed from where r²SCAN+rVV10 left them after a search in PBEsol, and corrected for its size, with r²SCAN+rVV10's changes of energy in a larger supercell of 96 atoms", "program": "Our DFT code, after the semilocal runs in VASP 6.6.1, with our own scripts for the search, the relaxations and the size correction", "known_error": "As it's run here, 19 levels of single donors were 0.10 eV from measured ones on average, or 32% of their mean depth. It gave no value for 1 more, which may be the harder ones. The tests of the method as it's run here weren't blind: the calculation, and our rules for which values count, were refined after results on those cases had been seen, though nothing was fitted to them. With an earlier build of VASP, no larger supercell and the atoms held, a blind test missed our pass mark on 20 donors, whose depths were 0.13 eV from measured ones on average (59% of the mean depth)."}, "values": {"host_band_gap_eV": 2.23, "stable_charges": [1, 0], "transition_levels": [{"charges": "+1/0", "rests_on": "a hydrogen-like model with r²SCAN's band mass", "above_valence_band_eV": 2.2, "below_conduction_band_eV": 0.03, "kind": "shallow donor"}]}}, "DD-RSH-CAM": {"method": {"name": "DD-RSH-CAM supercell at one k-point, with the atoms relaxed from where r²SCAN+rVV10 left them after a search in PBEsol, and corrected for its size, with r²SCAN+rVV10's changes of energy in a larger supercell of 96 atoms", "program": "Our DFT code, after the semilocal runs in VASP 6.6.1, with our own scripts for the search, the relaxations and the size correction", "known_error": "As it's run here, 20 levels of single donors were 0.15 eV from measured ones on average, or 50% of their mean depth, and mostly too deep. The tests of the method as it's run here weren't blind: the calculation, and our rules for which values count, were refined after results on those cases had been seen, though nothing was fitted to them. With an earlier build of VASP, no larger supercell and the atoms held, a blind test missed our pass mark on 17 donors, whose depths were 0.19 eV from measured ones on average (79% of the mean depth)."}, "values": {"host_band_gap_eV": 2.81, "stable_charges": [1, 0], "transition_levels": [{"charges": "+1/0", "rests_on": "a hydrogen-like model with r²SCAN's band mass", "above_valence_band_eV": 2.78, "below_conduction_band_eV": 0.03, "kind": "shallow donor"}]}}}, "agreement": "The functionals r²SCAN+rVV10, HSE06 and DD-RSH-CAM agree that this defect can turn positive (a donor level), and that it is stable at a charge of +1 and 0. A level counts here however deep it is, and needn't dope the crystal. The one level that can be compared is (+1/0): r²SCAN+rVV10, HSE06 and DD-RSH-CAM make it shallow by the same hydrogen-like model, and differ by under 1% of the gap. These results aren't independent: the hybrids start from r²SCAN+rVV10's structures and spins, or from each other's, and try no other charge, and r²SCAN+rVV10 takes HSE06's band edges.", "formation_energy_from_the_elements_in_mid_gap": {"about": "The guest comes from its element at 0 K, and any atom that it replaces returns to its own, so no compound limits their chemical potentials. The Fermi level is in the middle of HSE06's gap, and each method has its own lowest charge there. The elements have r²SCAN's structures and magnetic orders in each method, but for weak moments and moves worth under 0.05 eV, and any change that r²SCAN found in a larger supercell is added in each. Unless it's noted otherwise, the r²SCAN and rev-vdW-DF2 values are VASP's, shifted by our DFT code's difference from it on single points in r²SCAN. The HSE06 value comes from the same code and supercells as its levels, with no dispersion forces. The rev-vdW-DF2 value comes from single points in VASP on r²SCAN's structures and spins, at each charge within 0.5 eV of the lowest in r²SCAN. HSE06's and rev-vdW-DF2's formation energies haven't been checked against measurements.", "r²SCAN+rVV10": {"program": "VASP, shifted towards our DFT code", "charge": 1, "energy_eV": -0.44}, "HSE06": {"program": "our DFT code", "charge": 1, "energy_eV": -0.55, "by_charge_with_fermi_level_at_valence_band_top_eV": {"+1": -1.66}}, "rev-vdW-DF2": {"program": "VASP, shifted towards our DFT code", "charge": 1, "energy_eV": -0.52}, "agreement": {"on_the_sign": "they agree", "spread_eV": 0.11, "spread_as_percent_of_the_mean_size": 22}}, "explaining_quantities": {"about": "These are for the first supercell, and the charges that came out stable, except those whose energy is only an estimate. Each functional relaxes from the last one's structure, and stops once it's predicted to gain under 8 meV more (16 in r²SCAN, after its first step), so distances may be a few hundredths of an Å off its own minimum, or still the last one's. One k-point can split bonds that should be equal, by as much as 6% for a soft centre in a narrow gap, and so a splitting of that size doesn't show a real distortion. A guest's move off its site may be false too. Orbitals are Kohn–Sham ones at the supercell's one k-point, which misses the band edges, and count from that functional's own valence-band top with no correction for the cell's charge, so they aren't transition levels. The nearest atoms needn't all be bonded.", "host_band_edges_on_r²SCAN+rVV10's_structure_with_the_mean_potentials_aligned": {"r²SCAN+rVV10": {"valence_band_top_eV": 0.0, "conduction_band_bottom_eV": 1.6}, "HSE06": {"valence_band_top_eV": -0.38, "conduction_band_bottom_eV": 1.85}}, "host_static_permittivity_in_r²SCAN_principal_values": [8.5, 8.5, 9.1], "r²SCAN+rVV10": {"moments_and_shares": "within VASP's atomic spheres", "nearest_atoms_of_the_replaced_atom_Å": {"S": [2.53, 2.53, 2.53, 2.54]}, "by_charge": {"+1": {"nearest_atoms_Å": {"S": [2.3, 2.31, 2.31, 2.31]}, "guest_off_its_site_Å": 0.01, "largest_move_of_a_host_atom_Å": 0.23, "the_cell's_moment_μB": 0, "highest_filled_orbital": {"eV": -0.26, "percent_on_the_guest": 0}, "lowest_empty_orbital": {"eV": 2.37, "percent_on_the_guest": 6}}}}, "HSE06": {"moments_and_shares": "Hirshfeld's and Voronoi's, in our DFT code", "nearest_atoms_of_the_replaced_atom_Å": {"S": [2.53, 2.53, 2.53, 2.54]}, "by_charge": {"+1": {"nearest_atoms_Å": {"S": [2.32, 2.32, 2.32, 2.32]}, "guest_off_its_site_Å": 0.01, "largest_move_of_a_host_atom_Å": 0.22, "the_cell's_moment_μB": 0, "highest_filled_orbital": {"eV": -0.27, "percent_on_the_guest": 0}, "lowest_empty_orbital": {"eV": 3.02, "percent_on_the_guest": 4}}}}, "DD-RSH-CAM": {"moments_and_shares": "Hirshfeld's and Voronoi's, in our DFT code", "nearest_atoms_of_the_replaced_atom_Å": {"S": [2.53, 2.53, 2.53, 2.54]}, "by_charge": {"+1": {"no_atom_moved_in_this_functional": true, "nearest_atoms_Å": {"S": [2.3, 2.31, 2.31, 2.31]}, "guest_off_its_site_Å": 0.01, "largest_move_of_a_host_atom_Å": 0.23, "the_cell's_moment_μB": 0, "highest_filled_orbital": {"eV": -0.28, "percent_on_the_guest": 0}, "lowest_empty_orbital": {"eV": 3.64, "percent_on_the_guest": 3}}}}}, "structure": {"host": {"relaxed_in": "r²SCAN+rVV10", "relaxed_by": "our DFT code", "cell": {"a": 4.144, "c": 6.736}, "sites": [["Cd", "2b", "1/3", "2/3", 0], ["S", "2b", "1/3", "2/3", 0.3768]], "starting_structure": "a measured one from the Crystallography Open Database"}, "defect_in_r²SCAN+rVV10": {"supercell_vectors_Å": [[8.287, 0.0, -6.736], [-4.144, 7.177, -6.736], [4.144, 7.177, 6.736]], "the_16_nearest_atoms_from_the_guest_by_charge_Å": {"+1": [["S", -1.89, -1.08, -0.76], ["S", 1.88, -1.1, -0.76], ["S", 0.0, 2.18, -0.76], ["S", 0.02, 0.01, 2.31], ["Cd", -2.06, -1.19, 3.32], ["Cd", -2.03, -1.16, -3.36], ["Cd", 0.0, 2.4, 3.33], ["Cd", 2.1, -1.19, 3.33], ["Cd", 0.02, 2.36, -3.36], ["Cd", 2.05, -1.18, -3.36], ["Cd", 2.08, 3.55, 0.03], ["Cd", -4.12, 0.02, 0.03], ["Cd", 4.12, 0.02, -0.02], ["Cd", 2.03, -3.59, 0.03], ["Cd", -2.09, 3.56, -0.02], ["Cd", -2.04, -3.59, -0.02]]}}}, "notes": {"on all the methods": ["Charges from +1 to −1 were calculated, in a supercell of 48 atoms whose images lie 10.7 Å apart. There, at one mean-value k-point, away from Γ, VASP relaxed 16 defect structures with PBEsol, and then, with r²SCAN+rVV10, the best at each charge that the defect held. A relaxation stops, often at its first step in the second functional, once it is predicted to gain under 4 meV more in the first or 8 meV in the second (16 after its first step), and that gain is counted. One that runs out of steps may have up to 50 meV left. The size correction (after Kumagai and Oba) uses a static permittivity of 8.5 to 9.1 by axis. Of the structures in PBEsol, 4 began from random distortions, at a charge of +1. Where PBEsol left other forms near the best there, the lowest few were relaxed in r²SCAN+rVV10 too. Last, one in PBEsol began from the best structure of a nearby charge. That stage found no clearly lower state that is counted.", "At a charge of −1 the extra electrons spread widely from each of the search's usual starting structures that settled in PBEsol, whose conduction band lies too low. So four distorted starting structures were relaxed again at a k-point where that band lies 0.78 eV higher. The lowest structure that kept those electrons localised was relaxed in r²SCAN+rVV10 at the usual k-point, and kept them there too.", "Only the nearest neighbours are listed, so longer bonds may be left out.", "Every value leaves out spin–orbit coupling, which in r²SCAN+rVV10 hardly changes the host's gap.", "The host was relaxed with its symmetry kept. On a coarser k-mesh that both codes took, VASP's gap with the supercell's PAW files differs from our DFT code's in HSE06 by −0.007 eV (−0.3%), and in DD-RSH-CAM by +0.011 eV (+0.4%).", "DD-RSH-CAM's share of exact exchange comes from the electronic permittivity in r²SCAN, and wasn't made self-consistent. Fitted to the screening in the random-phase approximation on r²SCAN's bands, its inverse range is 1.25 Å⁻¹.", "The search can still miss a lower structure. In 91 settled defects of a random sample, twelve further random starting structures at each charge that they held lowered the least energy at some Fermi level by over 0.1 eV in 11, in r²SCAN's first supercell. The median of those falls was 0.4 eV (17% of the gap), and the largest 1.9 eV. Counting unstable charges too, 27 of 424 states fell by over 0.1 eV. This record's values include no such further random structures.", "To scale any error here, 0.1 eV is 4.5% of this crystal's gap in HSE06. The tests and other runs of ours that the methods' notes cite mostly used earlier builds of the programs."], "on r²SCAN+rVV10": ["Aligned by the mean electrostatic potential, HSE06's valence-band top lies 0.38 eV below r²SCAN+rVV10's, and its conduction-band bottom 0.26 eV above r²SCAN+rVV10's, whose gap is 1.60 eV with the supercell's settings. Unless it is said below, a deep level stays put while those edges move, so its depth changes by that edge's shift.", "With r²SCAN+rVV10, VASP also relaxed the states that are stable or nearly so in a larger supercell, of 96 atoms whose images lie 13.5 Å apart, and corrected them likewise. That changed their energies by −0.01 eV at +1. The results include those changes, while the structures are the first cell's. Any other charge takes the change of the nearest one that was repeated. Counting from the valence-band top, the first cell alone gave (+1/0) shallow, about 0.03 eV from the conduction-band bottom by a hydrogen-like model.", "The level (+1/0) is shallow: no deeper state of its electron was found by a search that began in PBEsol, and a hydrogen-like model with a calculated band mass of 0.17 free-electron masses binds it by roughly 0.03 eV.", "At a charge of +1, it has 4 S at 2.31 Å, where Cd had 4 S at 2.53 Å.", "With the Fermi level at the valence-band top, the formation energy is 3.92 eV at a charge of −1. By these runs that charge is never stable, and in a larger cell the defect may not keep it.", "With the Fermi level less than 1.57 eV above the valence-band top its energy is below zero, so it would form until it had pushed the Fermi level back.", "The chemical potentials rest on energies at 0 K in r²SCAN+rVV10, by our DFT code, of the elements, the host and any competing phases, each relaxed within its symmetry and searched for lower magnetic states in small cells. Those phases were picked from lists of known and predicted crystals by earlier calculations and learned potentials' estimates, so one may have been missed. Unmeasured cells that seem to be only the host with a little of the guest weren't counted.", "The formation energy depends only on the difference between the two chemical potentials, and other pairs may give the same."], "on HSE06": ["Our DFT code then relaxed the perfect cell and three of the defect's structures in HSE06, on the same lattice but without dispersion forces. The perfect cell's atoms hardly moved. The valence-band top and the gap of 2.23 eV are HSE06's by our DFT code for the crystal's own cell, whose atoms were relaxed likewise, but on a k-mesh and with its symmetry kept. That hardly changed the gap.", "At each structure's end our DFT code searched for a lower electronic state, with the net spin free. The atoms were held in that search, so it can miss a state that is lower only once they have moved. For the states that count it found none more than 0.03 eV lower.", "With r²SCAN+rVV10, VASP also relaxed the states that are stable or nearly so in a larger supercell, of 96 atoms whose images lie 13.5 Å apart, and corrected them likewise. That changed their energies by −0.01 eV at +1. HSE06 wasn't run in that cell, and its energies at those charges are given the same changes. Any other charge takes the change of the nearest one that was repeated.", "As the Fermi level rises through the gap, the defect's charge goes from +1 to 0. (+1/0) is shallow: no deeper state of its electron was found, and a hydrogen-like model with a calculated band mass of 0.17 free-electron masses binds it by roughly 0.03 eV. No negative state was found to be stable in the gap.", "Counting from the valence-band top, the study from r²SCAN+rVV10's energies, in the same gap, has (+1/0) shallow, about 0.03 eV from the conduction-band bottom by a hydrogen-like model.", "At a charge of +1, it has 4 S at 2.32 Å, where Cd had 4 S at 2.53 Å.", "In HSE06 some of the charge is in a band at a charge of 0, so that state is left out.", "The defect's own relaxation in HSE06 gained 0.00 eV at +1 and 0.02 eV at −1.", "These further numbers aren't settled. A state at a charge of 0 isn't counted, since some of the charge is in a band. If it is counted, then by HSE06's own states, at +1, 0 and −1, (+1/0) lies 0.53 eV inside the conduction band. The energy of so spread an electron depends on the cell. At its one k-point, the perfect crystal's lowest empty level lies 0.93 eV above the conduction-band bottom, and the electron gains up to 0.11 eV by exchange with itself.", "A shallow level's depth isn't the hybrid's own, since the model takes the mass and permittivity that the study in r²SCAN used."], "on DD-RSH-CAM": ["Our DFT code then relaxed the perfect cell and three of the defect's structures in DD-RSH-CAM, on the same lattice but without dispersion forces. The perfect cell's atoms hardly moved. The valence-band top and the gap of 2.81 eV are DD-RSH-CAM's by our DFT code for the crystal's own cell, whose atoms were relaxed likewise, but on a k-mesh and with its symmetry kept. That hardly changed the gap. DD-RSH-CAM's share of exact exchange falls from 100% at short range to 18% at long range, which is the inverse of the crystal's electronic permittivity, and is half way between at 0.4 Å.", "At each structure's end our DFT code searched for a lower electronic state, with the net spin free. The atoms were held in that search, so it can miss a state that is lower only once they have moved. For the states that count it found none more than 0.03 eV lower.", "With r²SCAN+rVV10, VASP also relaxed the states that are stable or nearly so in a larger supercell, of 96 atoms whose images lie 13.5 Å apart, and corrected them likewise. That changed their energies by −0.01 eV at +1. DD-RSH-CAM wasn't run in that cell, and its energies at those charges are given the same changes. Any other charge takes the change of the nearest one that was repeated.", "As the Fermi level rises through the gap, the defect's charge goes from +1 to 0. (+1/0) is shallow: no deeper state of its electron was found, and a hydrogen-like model with a calculated band mass of 0.17 free-electron masses binds it by roughly 0.03 eV. No negative state was found to be stable in the gap.", "Counting from the valence-band top, the study from r²SCAN+rVV10's energies, in HSE06's gap of 2.2 eV, has (+1/0) shallow, about 0.03 eV from the conduction-band bottom by a hydrogen-like model.", "At a charge of +1, it has 4 S at 2.31 Å, where Cd had 4 S at 2.53 Å.", "In DD-RSH-CAM some of the charge is in a band at a charge of 0, so that state is left out.", "The defect's own relaxation in DD-RSH-CAM gained 0.00 eV at +1 and 0.02 eV at −1.", "These further numbers aren't settled. A state at a charge of 0 isn't counted, since some of the charge is in a band. If it is counted, then by DD-RSH-CAM's own states, at +1, 0 and −1, (+1/0) lies 0.37 eV inside the conduction band. The energy of so spread an electron depends on the cell. At its one k-point, the perfect crystal's lowest empty level lies 0.98 eV above the conduction-band bottom, and the electron gains up to 0.31 eV by exchange with itself.", "A shallow level's depth isn't the hybrid's own, since the model takes the mass and permittivity that the study in r²SCAN used."]}, "run_times": ["HSE06 single point, with a search for lower states, in our DFT code (48 atoms): 164 s on 8 vCPUs (AMD EPYC).", "HSE06 relaxation, with a search for lower states, in our DFT code, 4 runs (48 atoms): 53 to 229 s each on 8 vCPUs (AMD EPYC).", "HSE06 band edges of the host in our DFT code (4 atoms): 5 s on 16 vCPUs (AMD EPYC).", "HSE06 relaxation of the host's own cell in our DFT code (4 atoms): 7 s on 8 vCPUs (AMD EPYC).", "DD-RSH-CAM single point, with a search for lower states, in our DFT code (48 atoms): 169 s on 8 vCPUs (AMD EPYC).", "DD-RSH-CAM relaxation, with a search for lower states, in our DFT code, 4 runs (48 atoms): 79 to 286 s each on 8 vCPUs (AMD EPYC, Intel Xeon).", "DD-RSH-CAM band edges of the host in our DFT code (4 atoms): 6 s on 16 vCPUs (AMD EPYC).", "DD-RSH-CAM relaxation of the host's own cell in our DFT code (4 atoms): 24 s on 8 vCPUs (Intel Xeon).", "HSE06 single point of a reference in our DFT code, 2 runs (2 to 4 atoms): 17 to 23 s each on 8 vCPUs (AMD EPYC).", "r²SCAN+rVV10 single point, with a search for lower states, in our DFT code, 2 runs (48 atoms): 30 to 95 s each on 8 vCPUs (AMD EPYC, Intel Xeon).", "r²SCAN+rVV10 single point of a reference in our DFT code, 2 runs (2 to 4 atoms): 3 to 4 s each on 8 vCPUs (AMD EPYC)."]}